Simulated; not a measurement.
{"formula": "SrZrV2O8", "space_group": "P-3m1", "property": "Bader charges", "method": {"name": "r²SCAN, with Bader's analysis of the density", "program": "our DFT code", "known_error": "In our tests on over 100 crystals, our DFT code's and VASP's mean charges of an element differed by 0.01 e in the median, and by about 0.3 e at most, in perchlorates, where our DFT code's match a calculation with all the electrons."}, "notes": ["Sites are numbered by element in the order of the structure's list, and are given only where an element's atoms differ by 0.05 e or more.", "A Bader charge is not an oxidation state: in a salt it's usually smaller, and in an alloy it also counts how the atoms share the space.", "Our own script averages the atoms' charges, and gives any maximum of the density on a bond between two like atoms of a non-metal or metalloid to those atoms.", "The remaining notes are on the crystal's structure and ground state.", "In our tests on thirteen oxides of pentavalent V, the gap in r²SCAN was from 13% narrower than the measured one to 30% wider, and more often wider."], "values": {"mean_charges_e": {"Sr": 1.71, "Zr": 2.75, "V": 2.28, "O": -1.13}, "charges_of_unlike_sites_e": {"O1": -0.96, "O2": -1.18}, "mean_basin_volumes_Å3": {"Sr": 17.8, "Zr": 10.2, "V": 7.6, "O": 17.5}}, "structure": {"cell": {"a": 5.61, "c": 6.902}, "sites": [["Sr", "1a", 0, 0, 0], ["Zr", "1b", 0, 0, 0.5], ["V", "2d", "1/3", "2/3", 0.2285], ["O", "2d", "1/3", "2/3", 0.9921], ["O", "6i", 0.1637, 0.8363, 0.3062]], "relaxed_in": "r²SCAN", "starting_structure": "a calculated one from the Alexandria database"}, "ground_state": {"method": "r²SCAN", "program": "our DFT code", "energy_above_hull_meV_per_atom": 18, "magnetic_order": "none"}, "notes_on_the_results": {"notes": ["The basins leave out 3% of the cell, where the density is under 0.001 electrons per bohr³."]}, "run_times": {"this_property": ["Our DFT code, r²SCAN single point with Bader charges (12 atoms, 288 k-points): 15 s on 4 vCPUs (AMD EPYC)."]}}